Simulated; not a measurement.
{"formula": "MgV4S8", "space_group": "P-1", "property": "band gap", "method": {"name": "HSE06, without phonons or spin–orbit coupling", "program": "dft", "known_error": "In our tests on 44 magnetic insulators of 3d metals, HSE06 missed the measured gap, mostly an edge of absorption, by 0.7 eV on average, and was usually too wide."}, "notes": ["The least direct gap is taken within one spin.", "HSE06's band edges were sought on its k-mesh, at points where the ground state's bands lie at or near their edges, and where its own levels pointed to a narrower gap. So a place that symmetry doesn't fix is usually taken from those bands, and is only rough.", "HSE06 can open a false gap in a magnetic chalcogenide, pnictide or intermetallic compound of V, Cr, Fe, Co or Ni that is really a metal, or make a real gap far too wide: in one of our tests three times the measured one.", "Coordinates of k are in the reciprocal axes of the conventional cell.", "The remaining notes are on the crystal's structure and ground state.", "r²SCAN can choose the wrong magnetic order, or give one to a crystal that really has none."], "caution": "The crystal's structure or ground state is in some doubt; see the notes after the results.", "structure": {"cell": {"a": 6.712, "b": 6.751, "c": 6.907, "alpha": 102.5, "beta": 105.32, "gamma": 119.77}, "sites": [["Mg", "1a", 0, 0, 0], ["V", "2i", 0.2194, 0.7261, 0.5014], ["V", "2i", 0.2565, 0.2943, 0.5147], ["S", "2i", 0.192, 0.0254, 0.7208], ["S", "2i", 0.2111, 0.5485, 0.7561], ["S", "2i", 0.2924, 0.4737, 0.2612], ["S", "2i", 0.3142, 0.998, 0.3037]], "relaxed_in": "r²SCAN", "starting_structure": "a calculated one from the Alexandria database"}, "values": {"band_gap_eV": 0.96, "gap_type": "between opposite spins", "valence_top_at": "Γ", "conduction_bottom_at": "zone-boundary point k = (0, 0, 0.5)", "least_direct_gap_eV": 1.11, "least_direct_gap_at": "near k = (0, 0.33, 0)"}, "ground_state": {"method": "r²SCAN", "program": "dft", "energy_above_hull_meV_per_atom": 7, "band_gap_eV": 0.26, "magnetic_order": "ferromagnetic"}, "notes_on_the_results": {"notes": ["The valence top is in the minority spin, and the conduction bottom in the other.", "The remaining notes are on the crystal's structure and ground state.", "The crystal's relaxation began in space group C2/m with 13 atoms in the primitive cell, and didn't keep that symmetry.", "Calculated moments can open a gap as narrow as this crystal's in one that is really a metal, as r²SCAN's do in TaSe₂, though a real gap may also be wider."]}, "run_times": {"this_property": ["HSE06 single point with band energies, 2 runs (13 atoms, 3×3×3 k-mesh, bands at 8 k-points, spin-polarised): 43 to 58 s each on 16 vCPUs (AMD EPYC).", "PBEsol+U single point, 6 runs (13 atoms, 3×3×3 k-mesh, spin-polarised): 12 to 18 s each on 4 vCPUs (AMD EPYC), summing to 94 s.", "PBEsol+U search for the lowest filling of the orbitals (13 atoms, 3×3×3 k-mesh, spin-polarised, light settings): 3.4 min on 4 vCPUs (AMD EPYC).", "Together these used 47 vCPU-minutes."]}}